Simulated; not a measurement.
{"material": "amorphous Ti₀.₇Ta₀.₃O₁.₅₆N₀.₃₉ on GaN", "family": "amorphous insulators on GaN and silicon carbide", "design": {"channel": "GaN", "host": "Ti", "guest": "Ta", "share": 0.3, "nitrogen": 0.2}, "what": "one periodic stack of amorphous Ti₀.₇Ta₀.₃O₁.₅₆N₀.₃₉ and GaN(0001), with two interfaces", "formula": "Ga120Ta11Ti26H18N135O66", "method": "Quenched from the melt with the learned potential PET-MAD, and partly relaxed in r²SCAN with the channel's inner planes held. The barriers use this stack's line-up, HSE06 edges for the channel, and dielectric-dependent PBE0 edges for the vibrating glass. The channel is two mirrored halves, whose backs are capped with hydrogen and face each other across a gap.", "check_against_measurements": {"summary": "Barriers for holes were compared with 18 photoemission values from three groups, mostly of simple oxides on GaN. A change of insulator within one group's values was 0.63 eV off, against 1.03 eV for predicting no change, but among the metal oxides alone it was hardly better than predicting no change. Barriers for electrons failed the same check (1.6 eV off, no better than no change), and oxynitrides, the interface's own dipole and the other properties are unchecked.", "properties": {"barrier for holes": {"bar": "missed, with an error in a change of 0.63 eV, where 0.5 was allowed and predicting no change gives 1.03", "least_change_taken_as_resolved": "0.65 eV"}}, "failed": {"barrier for electrons": "an error in a change of 1.63 eV, against a bar of 0.50 and 1.60 for predicting no change"}}, "known_limit": "Against 12 measured cases on GaN and SiC, ten of this method's conduction edges were within about 0.8 eV, as often high as low. MgO's was about 3 eV too low, and that of an oxide of Al and Ti 1.5 eV too high. So a change in the barrier for electrons between insulators was no better than predicting none.", "caveats": ["By our own rule, a cell is partly crystallised if its cations' strongest Bragg peak is over half a perfect crystal's. Glassy ones have 0.15 to 0.4 of it, and some lie between.", "The hybrid's gaps of these glasses can miss those of real films by about 2 eV either way. Silica's is 9.9 eV against a measured 8.9 (Afanas'ev and Stesmans, 2000), and MgO's barriers on GaN are 2.3 eV for holes and 0.1 for electrons, against a measured 1.2 and 2.8 (Supardan and colleagues, 2019)."], "against_photoemission": "This very pair wasn't compared. In the check's TiO₂ on GaN, the insulator's conduction edge over the channel's valence edge is 0.53 eV above one group's measured value, and the barrier for holes is 0.34 eV above one group's measured value. Nitrogen moves the valence edge, and this design may miss by another amount.", "quench_ps": 13.8, "partly_crystallised": false, "strongest_bragg_peak_of_the_cations": 0.272, "barriers_ev": {"electrons": 0.605, "holes": 0.001}, "r2scan_gap_at_one_k_point_ev": 1.938, "largest_force_left_ev_angstrom": 0.059, "structure_from_learned_potential": {"lattice_angstrom": [[9.567, 5.524, 0.0], [-9.567, 5.524, 0.0], [0.0, 0.0, 46.157]], "sites_fractional": [["Ga", 0.0039, 0.5035, 0.6075], ["Ga", 0.1718, 0.8374, 0.6055], ["Ga", 0.9957, 0.9941, 0.6123], ["Ga", 0.1676, 0.3335, 0.608], ["Ga", 0.3324, 0.6674, 0.608], ["Ga", 0.3337, 0.1697, 0.605], ["Ga", 0.4991, 0.5006, 0.6064], ["Ga", 0.6636, 0.8295, 0.6083], ["Ga", 0.5073, 0.002, 0.6046], ["Ga", 0.6734, 0.3366, 0.6069], ["Ga", 0.8324, 0.6654, 0.6073], ["Ga", 0.8398, 0.1681, 0.6079], ["N", 0.168, 0.6691, 0.5931], ["N", 0.3392, 0.0056, 0.5928], ["N", 0.1617, 0.162, 0.5947], ["N", 0.332, 0.5004, 0.5938], ["N", 0.4997, 0.8313, 0.5936], ["N", 0.5036, 0.335, 0.5939], ["N", 0.6669, 0.6656, 0.5936], ["N", 0.8317, 0.9953, 0.5951], ["N", 0.6745, 0.1702, 0.5936], ["N", 0.8383, 0.5037, 0.5929], ["N", 0.0008, 0.8341, 0.595], ["N", 0.0045, 0.3379, 0.594], ["Ga", 0.1667, 0.6664, 0.5512], ["Ga", 0.334, 0.0007, 0.5507], ["Ga", 0.1645, 0.1653, 0.552], ["Ga", 0.3326, 0.5, 0.5515], ["Ga", 0.4999, 0.8322, 0.5513], ["Ga", 0.5011, 0.3339, 0.5512], ["Ga", 0.667, 0.6668, 0.5514], ["Ga", 0.8334, 0.999, 0.5524], ["Ga", 0.6687, 0.1678, 0.5513], ["Ga", 0.8346, 0.501, 0.5512], ["Ga", 0.9997, 0.8341, 0.5521], ["Ga", 0.0007, 0.3343, 0.5517], ["N", 0.0, 0.5, 0.5377], ["N", 0.1667, 0.8333, 0.5377], ["N", 0.0, 0.0, 0.5377], ["N", 0.1667, 0.3333, 0.5377], ["N", 0.3333, 0.6667, 0.5377], ["N", 0.3333, 0.1667, 0.5377], ["N", 0.5, 0.5, 0.5377], ["N", 0.6667, 0.8333, 0.5377], ["N", 0.5, 0.0, 0.5377], ["N", 0.6667, 0.3333, 0.5377], ["N", 0.8333, 0.6667, 0.5377], ["N", 0.8333, 0.1667, 0.5377], ["Ga", 0.0, 0.5, 0.4953], ["Ga", 0.1667, 0.8333, 0.4953], ["Ga", 0.0, 0.0, 0.4953], ["Ga", 0.1667, 0.3333, 0.4953], ["Ga", 0.3333, 0.6667, 0.4953], ["Ga", 0.3333, 0.1667, 0.4953], ["Ga", 0.5, 0.5, 0.4953], ["Ga", 0.6667, 0.8333, 0.4953], ["Ga", 0.5, 0.0, 0.4953], ["Ga", 0.6667, 0.3333, 0.4953], ["Ga", 0.8333, 0.6667, 0.4953], ["Ga", 0.8333, 0.1667, 0.4953], ["N", 0.1667, 0.6667, 0.4815], ["N", 0.3333, 1.0, 0.4815], ["N", 0.1667, 0.1667, 0.4815], ["N", 0.3333, 0.5, 0.4815], ["N", 0.5, 0.8333, 0.4815], ["N", 0.5, 0.3333, 0.4815], ["N", 0.6667, 0.6667, 0.4815], ["N", 0.8333, 1.0, 0.4815], ["N", 0.6667, 0.1667, 0.4815], ["N", 0.8333, 0.5, 0.4815], ["N", 0.0, 0.8333, 0.4815], ["N", 1.0, 0.3333, 0.4815], ["Ga", 0.1667, 0.6667, 0.4391], ["Ga", 0.3333, 1.0, 0.4391], ["Ga", 0.1667, 0.1667, 0.4391], ["Ga", 0.3333, 0.5, 0.4391], ["Ga", 0.5, 0.8333, 0.4391], ["Ga", 0.5, 0.3333, 0.4391], ["Ga", 0.6667, 0.6667, 0.4391], ["Ga", 0.8333, 1.0, 0.4391], ["Ga", 0.6667, 0.1667, 0.4391], ["Ga", 0.8333, 0.5, 0.4391], ["Ga", 0.0, 0.8333, 0.4391], ["Ga", 1.0, 0.3333, 0.4391], ["N", 0.0, 0.5, 0.4252], ["N", 0.1667, 0.8333, 0.4252], ["N", 0.0, 0.0, 0.4252], ["N", 0.1667, 0.3333, 0.4252], ["N", 0.3333, 0.6667, 0.4252], ["N", 0.3333, 0.1667, 0.4252], ["N", 0.5, 0.5, 0.4252], ["N", 0.6667, 0.8333, 0.4252], ["N", 0.5, 0.0, 0.4252], ["N", 0.6667, 0.3333, 0.4252], ["N", 0.8333, 0.6667, 0.4252], ["N", 0.8333, 0.1667, 0.4252], ["Ga", 0.0, 0.5, 0.3828], ["Ga", 0.1667, 0.8333, 0.3828], ["Ga", 0.0, 0.0, 0.3828], ["Ga", 0.1667, 0.3333, 0.3828], ["Ga", 0.3333, 0.6667, 0.3828], ["Ga", 0.3333, 0.1667, 0.3828], ["Ga", 0.5, 0.5, 0.3828], ["Ga", 0.6667, 0.8333, 0.3828], ["Ga", 0.5, 0.0, 0.3828], ["Ga", 0.6667, 0.3333, 0.3828], ["Ga", 0.8333, 0.6667, 0.3828], ["Ga", 0.8333, 0.1667, 0.3828], ["N", 0.1667, 0.6667, 0.3689], ["N", 0.3333, 1.0, 0.3689], ["N", 0.1667, 0.1667, 0.3689], ["N", 0.3333, 0.5, 0.3689], ["N", 0.5, 0.8333, 0.3689], ["N", 0.5, 0.3333, 0.3689], ["N", 0.6667, 0.6667, 0.3689], ["N", 0.8333, 1.0, 0.3689], ["N", 0.6667, 0.1667, 0.3689], ["N", 0.8333, 0.5, 0.3689], ["N", 0.0, 0.8333, 0.3689], ["N", 1.0, 0.3333, 0.3689], ["H", 0.3333, 1.0, 0.3468], ["H", 0.1667, 0.1667, 0.3468], ["H", 0.3333, 0.5, 0.3468], ["H", 0.5, 0.8333, 0.3468], ["H", 0.6667, 0.6667, 0.3468], ["H", 0.6667, 0.1667, 0.3468], ["H", 0.8333, 0.5, 0.3468], ["H", 0.0, 0.8333, 0.3468], ["H", 1.0, 0.3333, 0.3468], ["Ga", 0.9995, 0.5037, 0.0005], ["Ga", 0.1637, 0.8334, 0.002], ["Ga", 0.9894, 0.9979, 0.0029], ["Ga", 0.1545, 0.3285, 0.9962], ["Ga", 0.3306, 0.6678, 0.0001], ["Ga", 0.3257, 0.1695, 0.999], ["Ga", 0.4986, 0.5009, 0.9997], ["Ga", 0.6592, 0.8325, 0.0012], ["Ga", 0.4993, 0.0036, 0.0009], ["Ga", 0.6669, 0.3389, 0.0005], ["Ga", 0.8323, 0.6706, 0.0008], ["Ga", 0.8305, 0.1732, 0.0013], ["N", 0.1667, 0.6679, 0.0152], ["N", 0.3313, 0.005, 0.0128], ["N", 0.1592, 0.1668, 0.0136], ["N", 0.3265, 0.4958, 0.0115], ["N", 0.4943, 0.8342, 0.0144], ["N", 0.4953, 0.3326, 0.0132], ["N", 0.6629, 0.6671, 0.0145], ["N", 0.8237, 0.002, 0.0145], ["N", 0.664, 0.1722, 0.0147], ["N", 0.8336, 0.5047, 0.0143], ["N", 0.9976, 0.8351, 0.0148], ["N", 0.9984, 0.3358, 0.0144], ["Ga", 0.1669, 0.6663, 0.0568], ["Ga", 0.3334, 0.0013, 0.0559], ["Ga", 0.1664, 0.1678, 0.0559], ["Ga", 0.3317, 0.4987, 0.0551], ["Ga", 0.499, 0.8332, 0.0565], ["Ga", 0.4994, 0.3331, 0.0559], ["Ga", 0.6661, 0.6664, 0.0565], ["Ga", 0.8317, 0.0004, 0.0568], ["Ga", 0.6667, 0.1678, 0.0566], ["Ga", 0.8339, 0.5005, 0.0564], ["Ga", 0.9996, 0.8331, 0.0569], ["Ga", 0.0008, 0.3339, 0.0562], ["N", 0.0, 0.5, 0.0701], ["N", 0.1667, 0.8333, 0.0701], ["N", 0.0, 0.0, 0.0701], ["N", 0.1667, 0.3333, 0.0701], ["N", 0.3333, 0.6667, 0.0701], ["N", 0.3333, 0.1667, 0.0701], ["N", 0.5, 0.5, 0.0701], ["N", 0.6667, 0.8333, 0.0701], ["N", 0.5, 0.0, 0.0701], ["N", 0.6667, 0.3333, 0.0701], ["N", 0.8333, 0.6667, 0.0701], ["N", 0.8333, 0.1667, 0.0701], ["Ga", 0.0, 0.5, 0.1125], ["Ga", 0.1667, 0.8333, 0.1125], ["Ga", 0.0, 0.0, 0.1125], ["Ga", 0.1667, 0.3333, 0.1125], ["Ga", 0.3333, 0.6667, 0.1125], ["Ga", 0.3333, 0.1667, 0.1125], ["Ga", 0.5, 0.5, 0.1125], ["Ga", 0.6667, 0.8333, 0.1125], ["Ga", 0.5, 0.0, 0.1125], ["Ga", 0.6667, 0.3333, 0.1125], ["Ga", 0.8333, 0.6667, 0.1125], ["Ga", 0.8333, 0.1667, 0.1125], ["N", 0.1667, 0.6667, 0.1264], ["N", 0.3333, 1.0, 0.1264], ["N", 0.1667, 0.1667, 0.1264], ["N", 0.3333, 0.5, 0.1264], ["N", 0.5, 0.8333, 0.1264], ["N", 0.5, 0.3333, 0.1264], ["N", 0.6667, 0.6667, 0.1264], ["N", 0.8333, 1.0, 0.1264], ["N", 0.6667, 0.1667, 0.1264], ["N", 0.8333, 0.5, 0.1264], ["N", 0.0, 0.8333, 0.1264], ["N", 1.0, 0.3333, 0.1264], ["Ga", 0.1667, 0.6667, 0.1688], ["Ga", 0.3333, 1.0, 0.1688], ["Ga", 0.1667, 0.1667, 0.1688], ["Ga", 0.3333, 0.5, 0.1688], ["Ga", 0.5, 0.8333, 0.1688], ["Ga", 0.5, 0.3333, 0.1688], ["Ga", 0.6667, 0.6667, 0.1688], ["Ga", 0.8333, 1.0, 0.1688], ["Ga", 0.6667, 0.1667, 0.1688], ["Ga", 0.8333, 0.5, 0.1688], ["Ga", 0.0, 0.8333, 0.1688], ["Ga", 1.0, 0.3333, 0.1688], ["N", 0.0, 0.5, 0.1827], ["N", 0.1667, 0.8333, 0.1827], ["N", 0.0, 0.0, 0.1827], ["N", 0.1667, 0.3333, 0.1827], ["N", 0.3333, 0.6667, 0.1827], ["N", 0.3333, 0.1667, 0.1827], ["N", 0.5, 0.5, 0.1827], ["N", 0.6667, 0.8333, 0.1827], ["N", 0.5, 0.0, 0.1827], ["N", 0.6667, 0.3333, 0.1827], ["N", 0.8333, 0.6667, 0.1827], ["N", 0.8333, 0.1667, 0.1827], ["Ga", 0.0, 0.5, 0.2251], ["Ga", 0.1667, 0.8333, 0.2251], ["Ga", 0.0, 0.0, 0.2251], ["Ga", 0.1667, 0.3333, 0.2251], ["Ga", 0.3333, 0.6667, 0.2251], ["Ga", 0.3333, 0.1667, 0.2251], ["Ga", 0.5, 0.5, 0.2251], ["Ga", 0.6667, 0.8333, 0.2251], ["Ga", 0.5, 0.0, 0.2251], ["Ga", 0.6667, 0.3333, 0.2251], ["Ga", 0.8333, 0.6667, 0.2251], ["Ga", 0.8333, 0.1667, 0.2251], ["N", 0.1667, 0.6667, 0.2389], ["N", 0.3333, 1.0, 0.2389], ["N", 0.1667, 0.1667, 0.2389], ["N", 0.3333, 0.5, 0.2389], ["N", 0.5, 0.8333, 0.2389], ["N", 0.5, 0.3333, 0.2389], ["N", 0.6667, 0.6667, 0.2389], ["N", 0.8333, 1.0, 0.2389], ["N", 0.6667, 0.1667, 0.2389], ["N", 0.8333, 0.5, 0.2389], ["N", 0.0, 0.8333, 0.2389], ["N", 1.0, 0.3333, 0.2389], ["H", 0.3333, 1.0, 0.261], ["H", 0.1667, 0.1667, 0.261], ["H", 0.3333, 0.5, 0.261], ["H", 0.5, 0.8333, 0.261], ["H", 0.6667, 0.6667, 0.261], ["H", 0.6667, 0.1667, 0.261], ["H", 0.8333, 0.5, 0.261], ["H", 0.0, 0.8333, 0.261], ["H", 1.0, 0.3333, 0.261], ["O", 0.7192, 0.4931, 0.8549], ["O", 0.0965, 0.0276, 0.8484], ["Ti", 0.5919, 0.9098, 0.7658], ["O", 0.8263, 0.5271, 0.9088], ["Ti", 0.6762, 0.1074, 0.9366], ["O", 0.1998, 0.6528, 0.7073], ["O", 0.539, 0.3817, 0.9124], ["Ta", 0.289, 0.5744, 0.8864], ["O", 0.5173, 0.0134, 0.6449], ["O", 0.5759, 0.956, 0.8561], ["Ti", 0.3822, 0.3464, 0.9295], ["N", 0.093, 0.7927, 0.8217], ["O", 0.6784, 0.6964, 0.9185], ["O", 0.6381, 0.0706, 0.7372], ["Ti", 0.3232, 0.3068, 0.6702], ["O", 0.2285, 0.2241, 0.9086], ["O", 0.3565, 0.0342, 0.7982], ["O", 0.0384, 0.1661, 0.7499], ["N", 0.0276, 0.5117, 0.96], ["Ta", 0.4328, 0.0273, 0.7288], ["Ta", 0.8575, 0.1573, 0.7407], ["O", 0.8986, 0.1417, 0.7022], ["O", 0.8159, 0.2757, 0.9067], ["O", 0.6833, 0.3824, 0.9611], ["Ti", 0.5229, 0.0754, 0.8245], ["O", 0.27, 0.6976, 0.8594], ["Ta", 0.3307, 0.3882, 0.8235], ["O", 0.5419, 0.0265, 0.9621], ["O", 0.8139, 0.6506, 0.6482], ["Ti", 0.5925, 0.3719, 0.7185], ["O", 0.0136, 0.902, 0.7759], ["O", 0.6422, 0.8177, 0.9612], ["O", 0.2521, 0.1713, 0.766], ["N", 0.0129, 0.7061, 0.6862], ["Ti", 0.359, 0.6578, 0.7337], ["O", 0.8755, 0.1041, 0.8634], ["O", 0.5462, 0.0539, 0.9037], ["Ti", 0.9935, 0.3623, 0.9382], ["O", 0.1304, 0.5111, 0.9105], ["N", 0.1676, 0.3431, 0.8034], ["Ti", 0.0063, 0.1511, 0.6692], ["O", 0.1789, 0.3105, 0.6483], ["O", 0.7966, 0.8014, 0.8571], ["N", 0.3591, 0.9918, 0.853], ["Ti", 0.8108, 0.8766, 0.9349], ["O", 0.7582, 0.4332, 0.7016], ["Ta", 0.9383, 0.977, 0.8693], ["N", 0.1058, 0.288, 0.9545], ["O", 0.3008, 0.6637, 0.6473], ["Ti", 0.1812, 0.6885, 0.669], ["O", 0.7441, 0.7271, 0.6952], ["Ti", 0.8447, 0.5127, 0.6663], ["Ti", 0.1044, 0.6294, 0.8283], ["Ti", 0.4318, 0.2273, 0.7864], ["O", 0.2934, 0.1881, 0.959], ["O", 0.5022, 0.2194, 0.7477], ["O", 0.3428, 0.1715, 0.6472], ["Ti", 0.7042, 0.6338, 0.837], ["O", 0.449, 0.6493, 0.6997], ["O", 0.9542, 0.9842, 0.9632], ["Ta", 0.5904, 0.5895, 0.7762], ["O", 0.5126, 0.5039, 0.959], ["N", 0.422, 0.4082, 0.7831], ["O", 0.2159, 0.8636, 0.6449], ["Ti", 0.7123, 0.0929, 0.877], ["N", 0.3131, 0.9004, 0.6959], ["O", 0.0128, 0.5318, 0.6485], ["N", 0.4535, 0.7475, 0.9011], ["O", 0.7396, 0.9982, 0.9187], ["Ti", 0.5023, 0.6826, 0.9337], ["O", 0.2485, 0.9727, 0.7417], ["Ti", 0.2128, 0.3287, 0.7664], ["O", 0.9248, 0.3357, 0.7555], ["O", 0.4085, 0.8511, 0.7455], ["O", 0.2478, 0.8117, 0.9098], ["O", 0.2062, 0.6149, 0.7993], ["O", 0.3306, 0.2195, 0.8255], ["O", 0.0539, 0.6787, 0.7537], ["O", 0.3408, 0.6825, 0.9588], ["Ta", 0.3964, 0.8906, 0.8836], ["O", 0.6429, 0.514, 0.7451], ["Ta", 0.8095, 0.4119, 0.8754], ["O", 0.6217, 0.7799, 0.6471], ["Ta", 0.6996, 0.525, 0.9368], ["N", 0.9815, 0.9779, 0.6544], ["O", 0.7189, 0.3683, 0.6454], ["Ti", 0.9645, 0.7153, 0.79], ["N", 0.7689, 0.663, 0.7991], ["Ti", 0.2251, 0.9893, 0.8288], ["O", 0.4729, 0.4897, 0.6464], ["O", 0.5624, 0.9723, 0.7995], ["Ta", 0.3807, 0.027, 0.6641], ["Ti", 0.0977, 0.0261, 0.749], ["O", 0.5821, 0.2465, 0.807], ["O", 0.8294, 0.2129, 0.9613], ["Ti", 0.1128, 0.131, 0.9391], ["Ti", 0.1259, 0.7891, 0.7194], ["O", 0.4884, 0.4208, 0.6955], ["O", 0.0256, 0.9046, 0.715], ["N", 0.2296, 0.4961, 0.7497], ["N", 0.5335, 0.7138, 0.7609], ["O", 0.4936, 0.163, 0.6952], ["O", 0.9799, 0.4938, 0.8591], ["O", 0.3707, 0.5035, 0.9174], ["N", 0.9688, 0.9734, 0.9096], ["O", 0.7835, 0.9939, 0.7644], ["N", 0.9549, 0.5406, 0.8003], ["Ti", 0.0635, 0.5236, 0.7716], ["Ti", 0.1829, 0.6848, 0.9425], ["O", 0.1614, 0.8065, 0.9629], ["O", 0.1944, 0.2053, 0.6947], ["O", 0.8198, 0.6829, 0.9608], ["O", 0.6959, 0.2265, 0.8559], ["Ti", 0.9269, 0.8188, 0.6804], ["Ta", 0.5743, 0.6422, 0.6746], ["O", 0.5254, 0.5765, 0.8253], ["O", 0.2917, 0.4456, 0.8607], ["O", 0.8971, 0.1788, 0.6453]]}, "structure_after_r2scan": {"lattice_angstrom": [[9.567, 5.524, 0.0], [-9.567, 5.524, 0.0], [0.0, 0.0, 46.157]], "sites_fractional": [["Ga", 0.0049, 0.5027, 0.6076], ["Ga", 0.1724, 0.8359, 0.6059], ["Ga", 0.997, 0.9933, 0.6123], ["Ga", 0.169, 0.3324, 0.6083], ["Ga", 0.3334, 0.6662, 0.6082], ["Ga", 0.3346, 0.1679, 0.6055], ["Ga", 0.5005, 0.4997, 0.6066], ["Ga", 0.6646, 0.8284, 0.6088], ["Ga", 0.5083, 0.0014, 0.6048], ["Ga", 0.6746, 0.3359, 0.6072], ["Ga", 0.8339, 0.6643, 0.6077], ["Ga", 0.8414, 0.1673, 0.6083], ["N", 0.1693, 0.6684, 0.5931], ["N", 0.34, 0.0042, 0.5928], ["N", 0.1635, 0.1615, 0.5946], ["N", 0.3335, 0.4996, 0.5939], ["N", 0.501, 0.8306, 0.5937], ["N", 0.5044, 0.3336, 0.594], ["N", 0.6684, 0.6649, 0.5938], ["N", 0.8325, 0.9944, 0.5952], ["N", 0.676, 0.1696, 0.5938], ["N", 0.8394, 0.5029, 0.593], ["N", 0.0018, 0.8329, 0.595], ["N", 0.006, 0.3372, 0.5941], ["Ga", 0.1668, 0.6664, 0.5514], ["Ga", 0.3341, 0.0006, 0.5508], ["Ga", 0.1648, 0.1653, 0.5521], ["Ga", 0.3327, 0.4999, 0.5517], ["Ga", 0.5001, 0.8321, 0.5515], ["Ga", 0.5011, 0.3337, 0.5515], ["Ga", 0.6672, 0.6669, 0.5517], ["Ga", 0.8334, 0.9988, 0.5526], ["Ga", 0.669, 0.1678, 0.5515], ["Ga", 0.8347, 0.5011, 0.5514], ["Ga", 0.9997, 0.8339, 0.5523], ["Ga", 0.001, 0.3343, 0.5519], ["N", 0.0, 0.5, 0.5377], ["N", 0.1667, 0.8333, 0.5377], ["N", 0.0, 0.0, 0.5377], ["N", 0.1667, 0.3333, 0.5377], ["N", 0.3333, 0.6667, 0.5377], ["N", 0.3333, 0.1667, 0.5377], ["N", 0.5, 0.5, 0.5377], ["N", 0.6667, 0.8333, 0.5377], ["N", 0.5, 0.0, 0.5377], ["N", 0.6667, 0.3333, 0.5377], ["N", 0.8333, 0.6667, 0.5377], ["N", 0.8333, 0.1667, 0.5377], ["Ga", 0.0, 0.5, 0.4953], ["Ga", 0.1667, 0.8333, 0.4953], ["Ga", 0.0, 0.0, 0.4953], ["Ga", 0.1667, 0.3333, 0.4953], ["Ga", 0.3333, 0.6667, 0.4953], ["Ga", 0.3333, 0.1667, 0.4953], ["Ga", 0.5, 0.5, 0.4953], ["Ga", 0.6667, 0.8333, 0.4953], ["Ga", 0.5, 0.0, 0.4953], ["Ga", 0.6667, 0.3333, 0.4953], ["Ga", 0.8333, 0.6667, 0.4953], ["Ga", 0.8333, 0.1667, 0.4953], ["N", 0.1667, 0.6667, 0.4815], ["N", 0.3333, 1.0, 0.4815], ["N", 0.1667, 0.1667, 0.4815], ["N", 0.3333, 0.5, 0.4815], ["N", 0.5, 0.8333, 0.4815], ["N", 0.5, 0.3333, 0.4815], ["N", 0.6667, 0.6667, 0.4815], ["N", 0.8333, 1.0, 0.4815], ["N", 0.6667, 0.1667, 0.4815], ["N", 0.8333, 0.5, 0.4815], ["N", 0.0, 0.8333, 0.4815], ["N", 1.0, 0.3333, 0.4815], ["Ga", 0.1667, 0.6667, 0.4391], ["Ga", 0.3333, 1.0, 0.4391], ["Ga", 0.1667, 0.1667, 0.4391], ["Ga", 0.3333, 0.5, 0.4391], ["Ga", 0.5, 0.8333, 0.4391], ["Ga", 0.5, 0.3333, 0.4391], ["Ga", 0.6667, 0.6667, 0.4391], ["Ga", 0.8333, 1.0, 0.4391], ["Ga", 0.6667, 0.1667, 0.4391], ["Ga", 0.8333, 0.5, 0.4391], ["Ga", 0.0, 0.8333, 0.4391], ["Ga", 1.0, 0.3333, 0.4391], ["N", 0.0, 0.5, 0.4252], ["N", 0.1667, 0.8333, 0.4252], ["N", 0.0, 0.0, 0.4252], ["N", 0.1667, 0.3333, 0.4252], ["N", 0.3333, 0.6667, 0.4252], ["N", 0.3333, 0.1667, 0.4252], ["N", 0.5, 0.5, 0.4252], ["N", 0.6667, 0.8333, 0.4252], ["N", 0.5, 0.0, 0.4252], ["N", 0.6667, 0.3333, 0.4252], ["N", 0.8333, 0.6667, 0.4252], ["N", 0.8333, 0.1667, 0.4252], ["Ga", 0.0, 0.5, 0.3828], ["Ga", 0.1667, 0.8333, 0.3828], ["Ga", 0.0, 0.0, 0.3828], ["Ga", 0.1667, 0.3333, 0.3828], ["Ga", 0.3333, 0.6667, 0.3828], ["Ga", 0.3333, 0.1667, 0.3828], ["Ga", 0.5, 0.5, 0.3828], ["Ga", 0.6667, 0.8333, 0.3828], ["Ga", 0.5, 0.0, 0.3828], ["Ga", 0.6667, 0.3333, 0.3828], ["Ga", 0.8333, 0.6667, 0.3828], ["Ga", 0.8333, 0.1667, 0.3828], ["N", 0.1667, 0.6667, 0.3689], ["N", 0.3333, 1.0, 0.3689], ["N", 0.1667, 0.1667, 0.3689], ["N", 0.3333, 0.5, 0.3689], ["N", 0.5, 0.8333, 0.3689], ["N", 0.5, 0.3333, 0.3689], ["N", 0.6667, 0.6667, 0.3689], ["N", 0.8333, 1.0, 0.3689], ["N", 0.6667, 0.1667, 0.3689], ["N", 0.8333, 0.5, 0.3689], ["N", 0.0, 0.8333, 0.3689], ["N", 1.0, 0.3333, 0.3689], ["H", 0.3333, 1.0, 0.3468], ["H", 0.1667, 0.1667, 0.3468], ["H", 0.3333, 0.5, 0.3468], ["H", 0.5, 0.8333, 0.3468], ["H", 0.6667, 0.6667, 0.3468], ["H", 0.6667, 0.1667, 0.3468], ["H", 0.8333, 0.5, 0.3468], ["H", 0.0, 0.8333, 0.3468], ["H", 1.0, 0.3333, 0.3468], ["Ga", 0.0007, 0.5021, 0.0], ["Ga", 0.165, 0.8312, 0.0016], ["Ga", 0.9913, 0.9969, 0.0035], ["Ga", 0.1546, 0.3258, 0.9963], ["Ga", 0.3317, 0.6658, 0.0002], ["Ga", 0.3264, 0.1674, 0.9993], ["Ga", 0.4989, 0.4987, 0.9995], ["Ga", 0.6601, 0.8311, 0.0007], ["Ga", 0.5007, 0.0019, 0.0005], ["Ga", 0.6677, 0.3382, 0.0006], ["Ga", 0.8331, 0.6698, 0.9998], ["Ga", 0.8304, 0.1716, 0.0008], ["N", 0.1677, 0.6661, 0.0151], ["N", 0.3325, 0.003, 0.0127], ["N", 0.1606, 0.1656, 0.0141], ["N", 0.3273, 0.4939, 0.0117], ["N", 0.4958, 0.8327, 0.0144], ["N", 0.4958, 0.3311, 0.0134], ["N", 0.6642, 0.6657, 0.0141], ["N", 0.8245, 0.0009, 0.0144], ["N", 0.6647, 0.1713, 0.0145], ["N", 0.8352, 0.505, 0.014], ["N", 0.9987, 0.8327, 0.0147], ["N", 0.9985, 0.3341, 0.0143], ["Ga", 0.1668, 0.666, 0.0566], ["Ga", 0.3336, 0.001, 0.0558], ["Ga", 0.1666, 0.1679, 0.0561], ["Ga", 0.3317, 0.4984, 0.0551], ["Ga", 0.4992, 0.8331, 0.0564], ["Ga", 0.4994, 0.333, 0.0559], ["Ga", 0.6664, 0.6663, 0.0562], ["Ga", 0.8314, 0.0004, 0.0566], ["Ga", 0.6667, 0.1676, 0.0564], ["Ga", 0.8342, 0.501, 0.0561], ["Ga", 0.9996, 0.8324, 0.0567], ["Ga", 0.0007, 0.3337, 0.056], ["N", 0.0, 0.5, 0.0701], ["N", 0.1667, 0.8333, 0.0701], ["N", 0.0, 0.0, 0.0701], ["N", 0.1667, 0.3333, 0.0701], ["N", 0.3333, 0.6667, 0.0701], ["N", 0.3333, 0.1667, 0.0701], ["N", 0.5, 0.5, 0.0701], ["N", 0.6667, 0.8333, 0.0701], ["N", 0.5, 0.0, 0.0701], ["N", 0.6667, 0.3333, 0.0701], ["N", 0.8333, 0.6667, 0.0701], ["N", 0.8333, 0.1667, 0.0701], ["Ga", 0.0, 0.5, 0.1125], ["Ga", 0.1667, 0.8333, 0.1125], ["Ga", 0.0, 0.0, 0.1125], ["Ga", 0.1667, 0.3333, 0.1125], ["Ga", 0.3333, 0.6667, 0.1125], ["Ga", 0.3333, 0.1667, 0.1125], ["Ga", 0.5, 0.5, 0.1125], ["Ga", 0.6667, 0.8333, 0.1125], ["Ga", 0.5, 0.0, 0.1125], ["Ga", 0.6667, 0.3333, 0.1125], ["Ga", 0.8333, 0.6667, 0.1125], ["Ga", 0.8333, 0.1667, 0.1125], ["N", 0.1667, 0.6667, 0.1264], ["N", 0.3333, 1.0, 0.1264], ["N", 0.1667, 0.1667, 0.1264], ["N", 0.3333, 0.5, 0.1264], ["N", 0.5, 0.8333, 0.1264], ["N", 0.5, 0.3333, 0.1264], ["N", 0.6667, 0.6667, 0.1264], ["N", 0.8333, 1.0, 0.1264], ["N", 0.6667, 0.1667, 0.1264], ["N", 0.8333, 0.5, 0.1264], ["N", 0.0, 0.8333, 0.1264], ["N", 1.0, 0.3333, 0.1264], ["Ga", 0.1667, 0.6667, 0.1688], ["Ga", 0.3333, 1.0, 0.1688], ["Ga", 0.1667, 0.1667, 0.1688], ["Ga", 0.3333, 0.5, 0.1688], ["Ga", 0.5, 0.8333, 0.1688], ["Ga", 0.5, 0.3333, 0.1688], ["Ga", 0.6667, 0.6667, 0.1688], ["Ga", 0.8333, 1.0, 0.1688], ["Ga", 0.6667, 0.1667, 0.1688], ["Ga", 0.8333, 0.5, 0.1688], ["Ga", 0.0, 0.8333, 0.1688], ["Ga", 1.0, 0.3333, 0.1688], ["N", 0.0, 0.5, 0.1827], ["N", 0.1667, 0.8333, 0.1827], ["N", 0.0, 0.0, 0.1827], ["N", 0.1667, 0.3333, 0.1827], ["N", 0.3333, 0.6667, 0.1827], ["N", 0.3333, 0.1667, 0.1827], ["N", 0.5, 0.5, 0.1827], ["N", 0.6667, 0.8333, 0.1827], ["N", 0.5, 0.0, 0.1827], ["N", 0.6667, 0.3333, 0.1827], ["N", 0.8333, 0.6667, 0.1827], ["N", 0.8333, 0.1667, 0.1827], ["Ga", 0.0, 0.5, 0.2251], ["Ga", 0.1667, 0.8333, 0.2251], ["Ga", 0.0, 0.0, 0.2251], ["Ga", 0.1667, 0.3333, 0.2251], ["Ga", 0.3333, 0.6667, 0.2251], ["Ga", 0.3333, 0.1667, 0.2251], ["Ga", 0.5, 0.5, 0.2251], ["Ga", 0.6667, 0.8333, 0.2251], ["Ga", 0.5, 0.0, 0.2251], ["Ga", 0.6667, 0.3333, 0.2251], ["Ga", 0.8333, 0.6667, 0.2251], ["Ga", 0.8333, 0.1667, 0.2251], ["N", 0.1667, 0.6667, 0.2389], ["N", 0.3333, 1.0, 0.2389], ["N", 0.1667, 0.1667, 0.2389], ["N", 0.3333, 0.5, 0.2389], ["N", 0.5, 0.8333, 0.2389], ["N", 0.5, 0.3333, 0.2389], ["N", 0.6667, 0.6667, 0.2389], ["N", 0.8333, 1.0, 0.2389], ["N", 0.6667, 0.1667, 0.2389], ["N", 0.8333, 0.5, 0.2389], ["N", 0.0, 0.8333, 0.2389], ["N", 1.0, 0.3333, 0.2389], ["H", 0.3333, 1.0, 0.261], ["H", 0.1667, 0.1667, 0.261], ["H", 0.3333, 0.5, 0.261], ["H", 0.5, 0.8333, 0.261], ["H", 0.6667, 0.6667, 0.261], ["H", 0.6667, 0.1667, 0.261], ["H", 0.8333, 0.5, 0.261], ["H", 0.0, 0.8333, 0.261], ["H", 1.0, 0.3333, 0.261], ["O", 0.7216, 0.4735, 0.8537], ["O", 0.1026, 0.0094, 0.8506], ["Ti", 0.5964, 0.9002, 0.7659], ["O", 0.8238, 0.5123, 0.9081], ["Ti", 0.6782, 0.0928, 0.936], ["O", 0.1999, 0.6433, 0.7079], ["O", 0.5374, 0.3739, 0.9127], ["Ta", 0.286, 0.5616, 0.8861], ["O", 0.5196, 0.0126, 0.6448], ["O", 0.5766, 0.9382, 0.857], ["Ti", 0.3787, 0.3376, 0.9298], ["N", 0.0992, 0.7821, 0.8211], ["O", 0.6743, 0.68, 0.9183], ["O", 0.6424, 0.0613, 0.7368], ["Ti", 0.3276, 0.305, 0.6705], ["O", 0.2267, 0.2123, 0.909], ["O", 0.3637, 0.0244, 0.7983], ["O", 0.0416, 0.1546, 0.7496], ["N", 0.0284, 0.5076, 0.9596], ["Ta", 0.4379, 0.0183, 0.729], ["Ta", 0.8606, 0.1461, 0.7403], ["O", 0.9006, 0.1305, 0.7019], ["O", 0.8201, 0.2639, 0.9066], ["O", 0.687, 0.384, 0.9617], ["Ti", 0.5299, 0.0674, 0.8245], ["O", 0.2723, 0.6886, 0.8596], ["Ta", 0.3307, 0.3736, 0.8234], ["O", 0.5441, 0.0156, 0.962], ["O", 0.8203, 0.6493, 0.6483], ["Ti", 0.5956, 0.3634, 0.7187], ["O", 0.0137, 0.8885, 0.7758], ["O", 0.6452, 0.8104, 0.9608], ["O", 0.2541, 0.1583, 0.7665], ["N", 0.0172, 0.7017, 0.6868], ["Ti", 0.363, 0.6468, 0.7342], ["O", 0.8782, 0.0823, 0.8635], ["O", 0.5482, 0.0437, 0.9034], ["Ti", 0.9928, 0.3556, 0.9382], ["O", 0.1285, 0.5004, 0.9106], ["N", 0.1678, 0.3275, 0.8032], ["Ti", 0.0111, 0.1482, 0.6691], ["O", 0.1843, 0.3081, 0.648], ["O", 0.8038, 0.7799, 0.8585], ["N", 0.3676, 0.9857, 0.8528], ["Ti", 0.8167, 0.8529, 0.9371], ["O", 0.7625, 0.4274, 0.702], ["Ta", 0.9417, 0.9569, 0.8704], ["N", 0.1051, 0.2803, 0.9549], ["O", 0.305, 0.6615, 0.6474], ["Ti", 0.1865, 0.6857, 0.6697], ["O", 0.7506, 0.7232, 0.6956], ["Ti", 0.8489, 0.5094, 0.6667], ["Ti", 0.1094, 0.6174, 0.8278], ["Ti", 0.4359, 0.2167, 0.7865], ["O", 0.2919, 0.1808, 0.9595], ["O", 0.5061, 0.2087, 0.748], ["O", 0.3445, 0.1674, 0.6474], ["Ti", 0.7069, 0.6165, 0.8371], ["O", 0.4537, 0.6428, 0.6997], ["O", 0.9589, 0.9765, 0.9642], ["Ta", 0.591, 0.5776, 0.7773], ["O", 0.5102, 0.4969, 0.9591], ["N", 0.421, 0.3944, 0.7833], ["O", 0.216, 0.8611, 0.6451], ["Ti", 0.7168, 0.0737, 0.8772], ["N", 0.3196, 0.8907, 0.6957], ["O", 0.0157, 0.5306, 0.6482], ["N", 0.451, 0.7351, 0.9015], ["O", 0.7414, 0.9873, 0.9179], ["Ti", 0.5014, 0.6725, 0.9338], ["O", 0.2526, 0.9595, 0.7423], ["Ti", 0.2155, 0.3174, 0.7663], ["O", 0.9285, 0.3247, 0.7551], ["O", 0.4141, 0.8416, 0.7456], ["O", 0.2478, 0.8043, 0.9092], ["O", 0.2105, 0.6038, 0.7988], ["O", 0.329, 0.2046, 0.8256], ["O", 0.0565, 0.6677, 0.754], ["O", 0.3408, 0.6744, 0.9592], ["Ta", 0.3989, 0.881, 0.8835], ["O", 0.6416, 0.5026, 0.7458], ["Ta", 0.8135, 0.3953, 0.8747], ["O", 0.6266, 0.7786, 0.6476], ["Ta", 0.6988, 0.5164, 0.9352], ["N", 0.9865, 0.9762, 0.6542], ["O", 0.7215, 0.3674, 0.6455], ["Ti", 0.9678, 0.7044, 0.7901], ["N", 0.772, 0.6501, 0.7993], ["Ti", 0.2314, 0.9785, 0.8287], ["O", 0.48, 0.4877, 0.6464], ["O", 0.5722, 0.9656, 0.7999], ["Ta", 0.3812, 0.0213, 0.6644], ["Ti", 0.1001, 0.0154, 0.7495], ["O", 0.586, 0.2391, 0.8074], ["O", 0.83, 0.2071, 0.9611], ["Ti", 0.1109, 0.1214, 0.9397], ["Ti", 0.1333, 0.7802, 0.7202], ["O", 0.4933, 0.4143, 0.6954], ["O", 0.0348, 0.9033, 0.7146], ["N", 0.2319, 0.4837, 0.7489], ["N", 0.5362, 0.7029, 0.7615], ["O", 0.4914, 0.1558, 0.6956], ["O", 0.9854, 0.48, 0.8589], ["O", 0.3664, 0.493, 0.9176], ["N", 0.9689, 0.9557, 0.9113], ["O", 0.7867, 0.9821, 0.7639], ["N", 0.9572, 0.5276, 0.8006], ["Ti", 0.0642, 0.5118, 0.7715], ["Ti", 0.1867, 0.6802, 0.9421], ["O", 0.1653, 0.8015, 0.9628], ["O", 0.1972, 0.2047, 0.6947], ["O", 0.8234, 0.6851, 0.9594], ["O", 0.7031, 0.2105, 0.8555], ["Ti", 0.9338, 0.8164, 0.681], ["Ta", 0.5811, 0.6396, 0.6748], ["O", 0.5299, 0.5624, 0.8249], ["O", 0.2957, 0.4376, 0.8603], ["O", 0.9017, 0.1778, 0.6454]]}, "definitions": "The barrier for holes is the channel's valence edge less the insulator's, and that for electrons is the insulator's conduction edge less the channel's. By our own rule, the glass's valence edge passes over one filled level for every 20 anions, which in oxides usually puts it 0.2 to 0.7 eV under the highest, and with nitrogen can put it further. Its conduction edge passes over up to as many empty levels that are spread over fewer than ten atoms.", "run_times": ["r²SCAN and HSE06 on the channel's crystal (4 atoms): 11 s on 16 vCPUs (Intel Xeon).", "melt, quench and vibrations of the glass with PET-MAD, 6 runs (109 atoms): 1,966 to 2,389 s each on 4 vCPUs (AMD EPYC).", "r²SCAN relaxation of the glass in the DFT code, 6 runs (109 atoms): 270 to 823 s each on 16 vCPUs (AMD EPYC).", "levels of the glass in the DFT code, once with HSE06 and twice with dielectric-dependent PBE0, 6 runs (109 atoms): 324 to 640 s each on 16 vCPUs (AMD EPYC, Intel Xeon).", "melt and quench of the insulator on the channel with PET-MAD, 10 runs (286 atoms): 1,251 to 1,834 s each on 16 vCPUs (AMD EPYC).", "r²SCAN relaxation of the stack in the DFT code, 10 runs (376 atoms): 429 to 1,121 s each on 16 vCPUs (AMD EPYC)."]}